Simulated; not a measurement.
{"film": "amorphous InGaZnO₄ (cooled at 270 K/ps)", "defect": "an oxygen vacancy", "method": "Plane-wave PAW DFT in VASP 6.6.1, with the potentials In_d, Ga_d_GW, Zn, O and H, at 450 eV, in a periodic amorphous cell of about 72 metal atoms, made self-consistent at the one k-point (¼, ¼, ¼). Each run begins with a rough one in PBEsol, which in a charged cell gives a BRMIX warning, as it starts from neutral atoms. Every run is a single point at a structure that r²SCAN relaxed in our DFT code, in a cell that a learned potential had quenched. A defect's structure is a minimum from a search about one site. It needn't be the lowest there, nor its charge the stable one. The cell has one defect for about 100 O, and a uniform background cancels any charge. Its O are matched to the perfect film's by the least movement, which also names any vacant site, and a distance from the defect is from the nearest of that site and its H. The O K edge is the absorption of X-rays by one O's 1s electron, in the dipole approximation, as the mean of three polarisations. The cell is made self-consistent, without spin, with a whole 1s electron or half of one taken from that O and from the cell, in the meta-GGA r²SCAN or LAK. With that density held, the empty levels are found at four special k-points. A line's energy is its level, plus the cost in total energy of the whole hole in the same functional, plus one constant for each method, which puts crystalline ZnO's highest peak at 537.6 eV, the median of seven published spectra, which span 1.1 eV. Lines are Gaussians, 1 eV wide at half height, and there are no vibrations or excitations of a second electron. Everything is for 528 to 548 eV. The edge is where the cross-section first reaches 0.25 Mb, the mean energy is weighted by it, and a peak is a maximum that stands out by 3% of the highest. An initial-state shift is the depth of r²SCAN's 1s level with no hole, less the mean in the perfect cell. For that, the levels of the half of the atoms that lie furthest from the defect are aligned with the perfect cell's. The O is the hydroxyl's, or at a vacancy the one within 4 Å whose level the vacancy changes most, up or down. It's compared with the O at the same site of the perfect film. A film's spectrum would be the mean over all its O. The initial-state shifts aren't corrected for the charged defect's periodic images or background. In, Ga and Zn count as bonded to O within 2.65, 2.35 and 2.5 Å, and to H within 2.45, 2.2 and 2.25, and H to O within 1.3.", "film's_making": "The film is modelled by 8 cubic, periodic and stoichiometric cells of 168 atoms, with no surface and no hydrogen of their own. A learned potential cooled each from a melt, at 270 K/ps from 1,900 to 700 K, at no pressure. r²SCAN relaxed the cells to zero pressure, though a cube keeps a shear stress of about 1 GPa, and aged them: it put a vacancy (neutral, and +2) or a proton at each O, or a hydride beside each metal atom, relaxed, undid that and relaxed again, and kept any form that was over 0.04 eV lower with no O–O or metal–metal bond. A wider search can still find lower ones. A sputtered or ALD film isn't made so, and its structure may differ.", "known_errors": "At three sites in r²SCAN with a whole hole, a 3×3×3 mesh in place of the four k-points changed the cross-section by 1% on average, and moved the edge and peaks by at most 0.1 eV, though a faint peak can come or go. No larger cell was tried, and no second code has repeated a spectrum.", "lab_check": "Six measured peaks of crystalline β-Ga₂O₃, In₂O₃ and Mg(OH)₂ were compared with our nearest ones. On the scale that we had fixed beforehand, from the highest peaks of ZnO and MgO, r²SCAN's with a whole hole were 1.0 eV off on average, or 30% of the peaks' spacing, which misses our bar of 15%. That matched different peaks of MgO, so after seeing the spectra we set the scale here on ZnO alone. On it the miss is 0.5 eV (15%) with a whole hole in either functional, which is no fresh test. Half a hole does as well on the oxides, but gives no separate first peak in the hydroxide. The heights weren't checked, and we found no measured spectrum of a film like these or of a defect.", "series": "O K edges: oxygen vacancies in amorphous InGaZnO₄ (cooled at 270 K/ps)", "cell": {"name": "cell 3, site 101", "atoms_with_no_defect": "In24 Ga24 Zn24 O96", "side_Å": 13.01, "film's_density_g/cm³": 5.75}, "charge": "+2", "metals_about_the_vacant_site_in_the_perfect_film": "In2Ga", "atoms_within_4_Å_of_the_defect_or_described_below,_by_their_numbers_in_this_cell,_xyz_in_Å": "the vacant site: 0.00 0.00 0.00; O 113: 0.68 -0.16 1.46; Ga 46: -1.22 -0.54 1.36; In 19: 1.23 1.99 -0.68; O 124: -2.48 -0.70 0.03; In 9: 1.22 -2.16 0.86; O 98: -0.93 -2.40 1.23; O 112: 1.86 -2.06 -1.07; O 106: 0.48 2.75 1.11; O 160: -1.69 0.75 2.58; O 80: 2.88 0.87 -1.10; Ga 33: 1.52 0.72 3.03; Ga 35: -0.74 2.41 2.48; O 116: 0.17 2.88 -2.21; Zn 56: -2.67 -2.73 0.21; Zn 48: 3.48 -1.00 -1.39", "about_this_form": ["A wider search in r²SCAN has since found a lower form at this site and charge."], "O": "atom 80", "is": "the most changed O within 4 Å", "neighbours_(and_how_many_O_each_metal_has)": "Zn at 1.98 Å (4 O), Zn at 1.99 Å (5 O), In at 2.04 Å (4 O), Zn at 2.18 Å (4 O)", "from_the_defect_Å": 3.21, "in_the_perfect_film": "Zn at 1.91 Å (4 O), Zn at 1.92 Å (5 O), In at 2.03 Å (5 O)", "moved_from_there_Å": 0.36, "initial-state_shift_in_r²SCAN_eV": 0.25, "of_which_the_change_from_the_perfect_film_eV": 1.04, "absorption_in_the_perfect_film": {"cross-section_in_Mb_at_every_0.5_eV_from_528_eV": {"r²SCAN, whole hole": "0.00 0.00 0.00 0.00 0.02 0.07 0.16 0.32 0.46 0.51 0.55 0.72 0.87 0.85 0.76 0.67 0.66 0.71 0.78 0.74 0.61 0.53 0.52 0.57 0.59 0.58 0.58 0.56 0.50 0.47 0.53 0.54 0.46 0.40 0.37 0.33 0.30 0.28 0.27 0.29 0.34", "r²SCAN, half a hole": "0.00 0.00 0.00 0.02 0.04 0.10 0.20 0.34 0.45 0.49 0.58 0.74 0.85 0.86 0.78 0.74 0.73 0.79 0.93 0.89 0.75 0.63 0.64 0.70 0.73 0.74 0.74 0.67 0.58 0.61 0.68 0.65 0.58 0.53 0.45 0.40 0.35 0.32 0.33 0.37 0.39", "LAK, whole hole": "0.00 0.00 0.00 0.01 0.04 0.09 0.19 0.34 0.45 0.51 0.62 0.80 0.87 0.83 0.75 0.62 0.61 0.68 0.76 0.69 0.57 0.51 0.51 0.55 0.54 0.54 0.55 0.52 0.47 0.46 0.53 0.53 0.46 0.40 0.36 0.31 0.29 0.27 0.27 0.30 0.33"}, "peaks_in_eV_(and_Mb)": {"r²SCAN, whole hole": "534.1 (0.88), 537.1 (0.79), 539.8 (0.59), 543.3 (0.55)", "r²SCAN, half a hole": "534.3 (0.87), 537.1 (0.94), 540.8 (0.75), 543.1 (0.68)", "LAK, whole hole": "533.9 (0.87), 537.0 (0.76), 539.6 (0.55), 543.2 (0.55)"}, "edge_eV": {"r²SCAN, whole hole": 531.3, "r²SCAN, half a hole": 531.18, "LAK, whole hole": 531.21}, "mean_energy_eV": {"r²SCAN, whole hole": 538.58, "r²SCAN, half a hole": 538.85, "LAK, whole hole": 538.48}}, "absorption_with_the_defect": {"cross-section_in_Mb_at_every_0.5_eV_from_528_eV": {"r²SCAN, whole hole": "0.00 0.00 0.00 0.01 0.07 0.27 0.35 0.29 0.32 0.42 0.49 0.61 0.77 0.92 0.96 0.84 0.70 0.63 0.68 0.72 0.76 0.70 0.64 0.61 0.52 0.46 0.51 0.50 0.42 0.41 0.39 0.37 0.40 0.42 0.40 0.37 0.36 0.37 0.36 0.39 0.41", "r²SCAN, half a hole": "0.00 0.00 0.00 0.01 0.10 0.27 0.41 0.43 0.42 0.42 0.46 0.57 0.76 0.97 1.03 0.91 0.77 0.76 0.80 0.85 0.87 0.86 0.84 0.74 0.64 0.67 0.67 0.58 0.53 0.49 0.45 0.47 0.50 0.48 0.45 0.43 0.43 0.41 0.42 0.43 0.48", "LAK, whole hole": "0.00 0.00 0.00 0.03 0.18 0.34 0.27 0.24 0.32 0.42 0.50 0.65 0.82 0.95 0.94 0.81 0.66 0.60 0.63 0.68 0.71 0.65 0.61 0.55 0.46 0.43 0.49 0.47 0.41 0.39 0.38 0.37 0.40 0.42 0.39 0.35 0.36 0.36 0.35 0.38 0.42"}, "peaks_in_eV_(and_Mb)": {"r²SCAN, whole hole": "530.9 (0.35), 534.8 (0.97), 538.0 (0.76), 541.2 (0.52), 544.5 (0.42)", "r²SCAN, half a hole": "534.9 (1.04), 537.8 (0.88), 540.8 (0.69), 544.1 (0.50)", "LAK, whole hole": "530.5 (0.34), 534.7 (0.97), 537.9 (0.71), 541.2 (0.50), 544.4 (0.42)"}, "edge_eV": {"r²SCAN, whole hole": 530.45, "r²SCAN, half a hole": 530.44, "LAK, whole hole": 530.15}, "mean_energy_eV": {"r²SCAN, whole hole": 538.53, "r²SCAN, half a hole": 538.66, "LAK, whole hole": 538.43}}, "change_from_the_perfect_film_eV": {"edge": {"r²SCAN, whole hole": -0.85, "r²SCAN, half a hole": -0.75, "LAK, whole hole": -1.06}, "mean energy": {"r²SCAN, whole hole": -0.05, "r²SCAN, half a hole": -0.19, "LAK, whole hole": -0.05}}, "run_times": ["r²SCAN ground state, with core levels and field gradients, in VASP, 2 runs (167 to 168 atoms): 626 to 841 s each on 16 vCPUs (AMD EPYC, Intel Xeon).", "r²SCAN single point with a core hole, and its absorption at that density, in VASP, 2 runs (167 to 168 atoms): 2,353 to 3,665 s each on 16 vCPUs (AMD EPYC, Intel Xeon).", "r²SCAN single point with half a core hole, and its absorption at that density, in VASP, 2 runs (167 to 168 atoms): 1,861 to 2,447 s each on 16 vCPUs (Intel Xeon).", "LAK single point with a core hole, and its absorption at that density, in VASP, 2 runs (167 to 168 atoms): 2,261 to 2,858 s each on 16 vCPUs (AMD EPYC, Intel Xeon).", "LAK ground state, with core levels and field gradients, in VASP, 2 runs (167 to 168 atoms): 549 to 911 s each on 16 vCPUs (AMD EPYC, Intel Xeon)."]}